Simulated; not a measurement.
{"formula": "Rb2BaInSb2", "space_group": "Pmc2_1", "property": "electric field gradients and quadrupole couplings", "method": {"name": "r²SCAN+rVV10", "program": "dft", "known_error": "In our tests on 74 crystals, 83 quadrupole couplings of various elements lay typically 10% from the measured ones, and within 25% four times in five, though small ones can be far off."}, "notes": ["The gradients are for atoms at rest. Vzz is the tensor's principal value of largest size. A coupling is the size of eQVzz/h, for the isotope's tabulated quadrupole moment Q (Stone, IAEA, INDC(NDS)-0833, 2021). A site's number counts its element's sites in the structure's order.", "Spin–orbit coupling is left out, which can move the gradients at and beside In and Sb. In our tests it moved some heavy elements' by next to nothing, and Bi's in Bi₂Se₃ by over half."], "caution": "Some of these results are doubtful; see the notes after them.", "structure": {"cell": {"a": 4.912, "b": 10.015, "c": 9.524}, "sites": [["Rb", "2a", 0, 0.176, 0], ["Rb", "2b", 0.5, 0.0809, 0.3255], ["Ba", "2a", 0, 0.4572, 0.3909], ["In", "2b", 0.5, 0.3169, 0.7126], ["Sb", "2a", 0, 0.1731, 0.6154], ["Sb", "2b", 0.5, 0.4095, 0.12]], "relaxed_in": "r²SCAN+rVV10", "starting_structure": "a calculated one from the Alexandria database"}, "values": {"sites": {"Rb1": {"Vzz_1e21_V_per_m2": -2.5, "asymmetry": 0.8, "isotope": "87Rb", "quadrupole_coupling_size_MHz": 8.06, "highest_NQR_line_MHz": 4.44}, "Rb2": {"Vzz_1e21_V_per_m2": -3.29, "asymmetry": 0.99, "isotope": "87Rb", "quadrupole_coupling_size_MHz": 10.6, "highest_NQR_line_MHz": 6.13}, "Ba": {"Vzz_1e21_V_per_m2": 11.6, "asymmetry": 0.15, "isotope": "137Ba", "quadrupole_coupling_size_MHz": 66.1, "highest_NQR_line_MHz": 33.2}, "In": {"Vzz_1e21_V_per_m2": 4.9, "asymmetry": 0.77, "isotope": "115In", "quadrupole_coupling_size_MHz": 91.4, "highest_NQR_line_MHz": 14.5}, "Sb1": {"Vzz_1e21_V_per_m2": -22.9, "asymmetry": 0.77, "Vzz_axis": "at 83° to its shortest bond (to In)", "isotope": "121Sb", "quadrupole_coupling_size_MHz": 300, "highest_NQR_line_MHz": 82.6}, "Sb2": {"Vzz_1e21_V_per_m2": 28.8, "asymmetry": 0.59, "Vzz_axis": "at 15° to its shortest bond (to In)", "isotope": "121Sb", "quadrupole_coupling_size_MHz": 379, "highest_NQR_line_MHz": 107}}}, "ground_state": {"method": "r²SCAN+rVV10", "program": "dft", "energy_above_hull_meV_per_atom": 28, "magnetic_order": "none"}, "notes_on_the_results": {"notes": ["By Löwdin's projections, Sb1's p orbital along the axis of Vzz holds 1.56 electrons, and the two across it 1.25 each on average; Sb2's p orbital along the axis of Vzz holds 1.13 electrons, and the two across it 1.43 each on average. These counts move charge from anions to cations, so they compare only between sites with like neighbours, and to about 0.03 electron. In our tests such counts followed large changes of a gradient, but not always those of about 10%.", "At Rb1, Rb2, Ba and In, a coarser mesh of k-points may change the gradient by up to a quarter, or by 0.04 × 10²¹ V/m² where it is small.", "Where the asymmetry is near 1, Vzz's sign and axis say little."]}, "run_times": {"this_property": ["r²SCAN+rVV10 single point with electric field gradients, 2 runs (12 atoms): 17 s (400 k-points) and 35 s (192 k-points) on 16 vCPUs.", "r²SCAN+rVV10 single point (12 atoms, 192 k-points): 41 s on 16 vCPUs (Intel Xeon).", "Together these used 25 vCPU-minutes."]}}